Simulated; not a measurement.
{"formula": "K2CO3", "space_group": "C2/c", "property": "point defect", "of": {"defect": "N on O's site", "site": ["O", "8f", 0.1719, 0.3959, 0.6872]}, "method": {"name": "r²SCAN supercell at one k-point, searched from several starting structures in PBEsol, corrected for its size, and set against HSE06's band edges", "program": "VASP 6.6.1, with our DFT code for the band edges and the permittivity, our DFT code for the search for higher spins, and pydefect 0.10.1 for the correction", "known_error": "Twenty-four acceptors' levels were 0.26 eV from measured ones on average, and mostly too deep; formation energies were 0.5 eV off for Schottky and Frenkel pairs, nearly all in halides, and a like calculation of neutral oxygen vacancies was 0.8 eV off."}, "notes": ["The remaining notes are on the crystal's structure and ground state.", "The gap in r²SCAN is typically 20 to 30% too narrow, by our tests."], "caution": "Some of these results are doubtful; see the notes after them.", "values": {"host_band_gap_eV": 5.79, "stable_charges": null, "transition_levels": [{"charges": "+1/0", "above_valence_band_eV": null, "below_conduction_band_eV": null}, {"charges": "0/-1", "above_valence_band_eV": 3.41, "below_conduction_band_eV": 2.38}], "formation_energy_with_fermi_level_at_valence_band_top_eV": {"+1": null, "0": 1.76, "-1": 5.17}, "formation_energy_with_fermi_level_in_mid_gap_eV": 1.76, "growth_for_these_energies": {"favours_the_defect": "most", "chemical_potentials_from_elements_at_0_K_eV": {"N": -1.03, "O": -3.52}, "in_equilibrium_with": ["N₂ gas at 1000 K and 1 bar", "solid K₂CN₂ from the Materials Project"]}, "unpaired_electrons": {"+1": null, "0": 1, "-1": 0}, "capture_of_a_carrier": {"charge_before": -1, "captures": "hole", "zero_phonon_line_eV": 3.41, "relaxation_energy_eV": 1.25, "mean_phonon_energy_meV": 92, "huang_rhys_factor": null, "classical_barrier_to_nonradiative_capture_eV": null, "emission_peak_if_radiative_eV": 2.16, "emission_width_at_300_K_eV": 0.82}}, "structure": {"cell": {"a": 5.592, "b": 10.033, "c": 6.752, "beta": 100.83}, "sites": [["K", "4a", 0, 0, 0], ["K", "4e", 0, 0.3344, 0.25], ["C", "4e", 0, 0.6681, 0.25], ["O", "4e", 0, 0.7969, 0.25], ["O", "8f", 0.1719, 0.3959, 0.6872]], "relaxed_in": "r²SCAN", "starting_structure": "a calculated one from the Materials Project"}, "ground_state": {"method": "r²SCAN", "program": "our DFT code", "energy_above_hull_meV_per_atom": 0, "magnetic_order": "none"}, "notes_on_the_results": {"notes": ["Charges from +1 to −1 were calculated, in a supercell of 60 atoms whose images lie 9.5 Å apart. There, at one mean-value k-point, away from Γ, VASP relaxed ten defect structures with PBEsol, and then, with r²SCAN, the best at each charge that the defect held. A relaxation stops, often at its first step in the second functional, once it is predicted to gain under 4 meV more in the first or 8 meV in the second, and that gain is counted. One that runs out of steps may have up to 50 meV left. The size correction (after Kumagai and Oba) uses a static permittivity of 5.9 to 7.9 by axis. Of two sites it is on the one that is lowest at a charge of −1, by 0.00 eV in PBEsol. Its other charges were started only there, and on another site its levels may differ.", "Aligned by the mean electrostatic potential, HSE06's valence-band top lies 0.89 eV below r²SCAN's, and its conduction-band bottom 0.31 eV above r²SCAN's, whose gap is 4.60 eV with the supercell's settings. Unless it is said below, a deep level stays put while those edges move, so its depth changes by that edge's shift.", "At a charge of −1, it has 1 C at 1.29 Å, where O had 1 C at 1.29 Å. At a charge of 0, with one unpaired electron and 72% of the atoms' spin on one N, it has 1 C at 1.32 Å, where O had 1 C at 1.29 Å. At a charge of +1, it has 1 C at 1.29 Å, where O had 1 C at 1.29 Å.", "Where a closed shell's last filled and first empty orbitals lay close in energy and were at least partly localised, our DFT code relaxed it in r²SCAN both without spin and as a triplet. For the charge of +1, where they lay 0.04 eV apart, the triplet lies 0.38 eV higher than the closed shell once the spread carriers have moved with the band edges (0.51 eV lower before). So the spin at +1 is unsure in r²SCAN. No state with opposed spins and no net moment was sought.", "For the charge of +1 the higher spin is passed over only for how its spread carriers are counted. With the true, wider gap the defect might hold them otherwise than in r²SCAN, and that spin might then be the lower. So the energy at a charge of +1 turns on that, and isn't settled. That leaves the list of stable charges and the level (+1/0) unsettled.", "At a charge of −1 the defect can capture a hole from the valence-band top, which frees 3.41 eV. The atoms then move, by 2.9 amu^½ Å in mass-weighted distance, and give 1.25 eV to phonons, so the emission peaks at 2.16 eV. Of that relaxation, 0.58 eV is the correction for the cell's size, mostly for the ions' polarisation beyond it. The motion and its forces are only those within the cell. By the forces that set off that motion, the phonons' mean energy is 92 meV. That makes the band 0.80 eV wide at half its height in the cold, and 0.82 eV at 300 K. The classical barrier to capture and the Huang–Rhys factor are too sensitive to the small forces that were left on the initial structure to be given. Any error in HSE06's gap passes into these energies. Stiff modes rule the phonons' mean energy, so a Huang–Rhys factor made from it would be a lower bound. The hole is taken from its band's edge, though by this method it first traps itself in this crystal, by 0.92 eV, which would lower the zero-phonon line by as much. In our tests in GaN, this method's emission peaks were 0.15 to 0.9 eV too low.", "This method gives each carrier all of its band edge's move from r²SCAN to HSE06, or none of it, though a carrier may really take a part. Carriers that several atoms near the defect share are given none, which may leave the calculated state too low at a charge of +1. So the energy at a charge of +1 turns on that, and isn't settled. That leaves the same results unsettled.", "N₂ and O₂ are taken as no richer than at 1000 K and 1 bar, and all else is at 0 K. With the Fermi level less than 0.62 eV below the conduction-band bottom its energy is below zero, so it would form until it had pushed the Fermi level back.", "By this method, the last hole at a charge of +1 is bound hardly more deeply, if at all, than one that traps itself in the perfect crystal, which gains 0.92 eV with its self-interaction avoided. So it may belong or pass to the host, and that charge may not be stable. Only the nearest neighbours are listed, so longer bonds may be left out. HSE06 often makes so wide a gap too narrow, by a few tenths of an eV or, in the widest, by over 2 eV, so levels may lie further from one edge or both than is given, and one just inside the true gap may be missed. The edges' error also passes into the formation energies of charged states, and of those with a shallow or localised carrier.", "Another form of this crystal is 2 meV per atom lower, so this one may be unstable to a distortion that this supercell can't hold.", "With two or more holes, this defect may have a lower structure than the search found, since the atoms around it can then bond or move in more ways than were tried. So the values that this is likeliest to change aren't given, and the others are for the structures that were found."]}, "run_times": {"this_property": ["Our DFT code, r²SCAN single point (12 atoms, 48 k-points): 5 s on 4 vCPUs (AMD EPYC).", "Our DFT code, HSE06 single point with band energies (12 atoms, 30 k-points, bands at 1 k-point): 27 s on 16 vCPUs (AMD EPYC).", "Our DFT code, r²SCAN single point with band energies (12 atoms, 108 k-points, bands at 4 k-points): 6 s on 4 vCPUs (AMD EPYC).", "Our DFT code, r²SCAN DFPT Γ-point phonons, permittivity and Born charges with their ground state (12 atoms, 48 k-points, further k-points of its own for the field's response): 20 s on 16 vCPUs (AMD EPYC).", "pydefect, finite-size charge corrections, 11 runs: 2 to 3 s each on 4 vCPUs, summing to 32 s.", "Our DFT code, r²SCAN relaxation of a supercell's atoms, to compare its spins, 2 runs (60 atoms, 1 k-point): 75 s (2 steps) and 5.6 min (spin-polarised, 4 steps) on 4 vCPUs (Intel Xeon).", "Its runs, timed or not, include those on the perfect crystal, and any on an element, but not those behind its hull of competing phases."]}}